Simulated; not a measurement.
{"formula": "TlCoBr4", "space_group": "P-1", "property": "orbital make-up of the electronic states", "method": {"name": "r²SCAN+U+rVV10 (U = 2.3 eV on Co), with Löwdin's projections of the states", "program": "our DFT code", "known_error": "In our tests on eleven compounds of Cr to Ni, VASP's U, which acts on other orbitals than our DFT code's, gave the d states 1 to 9 points more of the valence edge, in one made the lowest empty state another band's, and moved the d states' centre up by up to 0.4 eV and the anion's p down by up to 0.6 in the five where those were compared, while another choice of orbitals often changes a share by 10 to 60% of itself."}, "notes": ["Our DFT code projects the states on free atoms' orbitals, made orthogonal by Löwdin's method, and our own script averages over energy, so counts and shares are approximate.", "A shell's centre is the mean energy of the middle 80% of its filled states, over all its element's atoms, and its marks are the means around their 10% and 90% points. Its count includes its share of the bonds, so a formally empty shell has one too.", "Energies are from the Fermi level, and states are counted down to −12 eV, or −17 for Tl 6s, Tl 6p and Br 4p. A shell may have gaps between its marks, so its centre is a mean and needn't be a level. Weight in a distant band can pull a mark far out, and the centre too.", "The U lowers the filled states of the shell that it acts on and raises the empty ones, so these figures depend on its size.", "Densities of states are of both spins, and are converged to about 5%, except beside narrow peaks and in dips. Those at the Fermi level are averaged over about 0.1 eV, so beside a steep edge they take in its tail.", "The rest of the states lies in shells that aren't named, such as most elements' outer s, or in no orbital, as between the atoms. Most metals' empty p shells aren't projected on, so their neighbours' counts and shares take in part of that weight.", "These states are calculated without spin–orbit coupling, which would split Br 4p and Tl 6p.", "The remaining notes are on the crystal's structure and ground state.", "r²SCAN+U+rVV10 can choose the wrong magnetic order, or give one to a crystal that really has none."], "caution": "The crystal's structure or ground state is in some doubt; see the notes after the results.", "structure": {"cell": {"a": 7.933, "b": 7.937, "c": 8.01, "alpha": 108.65, "beta": 108.15, "gamma": 111.1}, "sites": [["Tl", "2i", 0.0275, 0.2563, 0.2866], ["Co", "2i", 0.3726, 0.7522, 0.1343], ["Br", "2i", 0.2007, 0.9469, 0.1541], ["Br", "2i", 0.2244, 0.5477, 0.7768], ["Br", "2i", 0.2552, 0.0482, 0.6731], ["Br", "2i", 0.3794, 0.5814, 0.333]], "relaxed_in": "r²SCAN+U+rVV10 (U = 2.3 eV on Co)", "starting_structure": "a calculated one from the Alexandria database"}, "values": {"filled_shells": {"Tl 6s": {"electrons_per_atom": 1.6, "centre_eV": -4.66, "lower_mark_eV": -6.8, "upper_mark_eV": -0.3}, "Tl 6p": {"electrons_per_atom": 1.1, "centre_eV": null, "lower_mark_eV": null, "upper_mark_eV": -1.6}, "Co 3d": {"electrons_per_atom": 7.3, "centre_eV": -4.09, "lower_mark_eV": -5.7, "upper_mark_eV": -1.6}, "Br 4p": {"electrons_per_atom": 5.4, "centre_eV": -2.38, "lower_mark_eV": -4.6, "upper_mark_eV": -1.2}}, "states_at_the_fermi_level_per_eV_per_atom": 0.092, "mean_states_per_eV_per_atom_in_ranges_from_the_fermi_level": {"−1.5 to 0 eV": 0.66, "−0.3 to 0 eV": 0.29, "0 to 0.3 eV": 0.22, "0 to 1.5 eV": 0.11}, "shares_at_the_fermi_level_percent": {"Br 4p": 55, "Tl 6s": 30, "Co 3d": 9, "Tl 6p": 3, "the rest": 3}, "states_at_the_fermi_level_per_eV_per_atom_of_its_element": {"Tl 6s": 0.17, "Tl 6p": 0.018, "Co 3d": 0.048, "Br 4p": 0.076}}, "ground_state": {"method": "r²SCAN+U+rVV10", "program": "our DFT code", "energy_above_hull_meV_per_atom": 144, "magnetic_order": "antiferromagnetic"}, "notes_on_the_results": {"notes": ["Part of Tl 6p lies far down, among the s bands, which pull its lower mark down to −14.9 eV, and can pull its centre too, which comes out at −5.91 eV, so neither is given as a value.", "Within 1.5 eV of the Fermi level the density of states, per eV and atom and averaged over about 0.1 eV, is highest (2.12) at −1.45 eV. It stays above half of that from −2.68 to −1.12 eV, which reaches beyond those 1.5 eV. Within 1.5 eV of the Fermi level it is lowest (0.000) at +1.30 eV.", "The remaining notes are on the crystal's structure and ground state.", "The crystal's relaxation began in space group I4_1/amd with 12 atoms in the primitive cell, and didn't keep that symmetry.", "Another structure of this formula, one built by analogy with a form of TlFeBr₄, in space group Pnna, lies 43 meV per atom below the crystal.", "The electrons with a U may settle in several states, and this is the lowest that a search found in this cell.", "The crystal comes out as a metal with its U, which suits insulators: a U favours moments, and an order of charges or orbitals that would open a gap can be missed."]}, "run_times": {"this_property": ["Our DFT code, r²SCAN+U+rVV10 single point with density of states (24 atoms, 75 k-points, 405-point k-mesh for the density of states, spin-polarised): 5.7 min on 16 vCPUs (Intel Xeon)."]}}